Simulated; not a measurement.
{"film": "amorphous In–Zn oxide (In:Zn = 1:1)", "defect": "an oxygen vacancy", "method": "Plane-wave PAW DFT in VASP 6.6.1, with the potentials In_d, Ga_d_GW, Zn, O and H, at 450 eV, in a periodic amorphous cell of about 72 metal atoms, made self-consistent at the one k-point (¼, ¼, ¼). Each run begins with a rough one in PBEsol, which in a charged cell gives a BRMIX warning, as it starts from neutral atoms. Every run is a single point at a structure that r²SCAN relaxed in our DFT code, in a cell that a learned potential had quenched. A defect's structure is a minimum from a search about one site. It needn't be the lowest there, nor its charge the stable one. The cell has one defect for about 100 O, and a uniform background cancels any charge. Its O are matched to the perfect film's by the least movement, which also names any vacant site, and a distance from the defect is from the nearest of that site and its H. r²SCAN and LAK are meta-GGAs, and HSE06 is a screened hybrid. A quadrupole coupling, as NMR sees it, is C_Q = eQV_zz/h, where V_zz is the largest principal value in size of the electric field gradient at the nucleus, with the atoms at rest and no spin. η is that tensor's asymmetry, from 0 to 1, and near 1 the sign of C_Q means little. Q is 2.85783 for ²H, −25.58 for ¹⁷O, 772 for ¹¹⁵In, 107 for ⁷¹Ga and 122 for ⁶⁷Zn, in mb (Pyykkö, Mol. Phys. 116, 1328, 2018), the last good to 8%. The cores are frozen, so their polarisation is left out. The atoms described are any H, any hydroxyl's O, the nearest metal to any H on metal and, where electrons are trapped, the nearby metal or pair of metals whose spheres gain most s electrons in r²SCAN. Beside an H, those must also match the metals that hold the electrons in our DFT code. If that leaves no O or no metal, the most changed one is added, which is that within 4 Å whose 1s level the defect moves most, up or down. In, Ga and Zn count as bonded to O within 2.65, 2.35 and 2.5 Å, and to H within 2.45, 2.2 and 2.25, and H to O within 1.3.", "film's_making": "The film is modelled by 7 cubic, periodic and stoichiometric cells of 162 atoms, with no surface and no hydrogen of their own. A learned potential cooled each from a melt, at 10 K/ps from 1,900 to 700 K, at no pressure. 5 more of this film's cells were dropped for beginning to crystallise. r²SCAN relaxed the cells to zero pressure, though a cube keeps a shear stress of about 1 GPa, and aged them: it put a vacancy (neutral, and +2) or a proton at each O, or a hydride beside each metal atom, relaxed, undid that and relaxed again, and kept any form that was over 0.04 eV lower with no O–O or metal–metal bond. A wider search can still find lower ones. A sputtered or ALD film isn't made so, and its structure may differ.", "known_errors": "Against PySCF's r²SCAN with all electrons in 11 small molecules, the gradients at In, Ga and Zn were on average 10 to 12% too small with the usual potentials, and 2 to 4% with semicore ones, which free the next s and p shells. With either they were about 4% too small at O, and 3% too large at H. In four cells of amorphous InGaZnO₄, semicore potentials raised In's by 10%, Ga's by 9% and Zn's by 4%. No value here is corrected for that. In five defects' cells with the usual potentials, a cutoff of 600 eV or four k-points moved an element's in r²SCAN by under 1% on average. No larger cell was tried, and no second code has repeated a film.", "lab_check": "Against seven measured couplings of Zn, Ga and O in crystalline oxides and hydroxides, r²SCAN's median miss was 20%, which misses our bar of 15%, LAK's 20% and HSE06's 18%. r²SCAN's were 20 to 26% too small at three Ga, 43% at the one Zn, and up to 17% too large at three O. With semicore potentials, which we tried afterwards, its median miss was 18%. We found none at In or H, or in a film.", "series": "Quadrupole couplings: oxygen vacancies in amorphous In–Zn oxide (In:Zn = 1:1)", "cell": {"name": "cell 1, site 74", "atoms_with_no_defect": "In36 Zn36 O90", "side_Å": 12.82, "film's_density_g/cm³": 6.32}, "charge": "0", "metals_about_the_vacant_site_in_the_perfect_film": "In2Zn", "atoms_within_4_Å_of_the_defect_or_described_below,_by_their_numbers_in_this_cell,_xyz_in_Å": "the vacant site: 0.00 0.00 0.00; In 10: 0.24 0.79 1.53; Zn 61: -1.55 0.59 -1.12; In 20: 1.45 -0.39 -1.60; O 91: -0.16 0.44 -2.63; O 90: -2.57 -0.98 -0.75; O 148: 0.05 -2.16 -1.94; O 74: -1.06 2.62 -1.05; O 122: 2.31 -1.97 -0.40; In 30: 0.43 -3.10 -0.11; O 81: 2.71 1.18 -1.25; O 139: 0.11 -2.66 1.81; O 143: -2.50 0.82 1.91; O 106: -0.38 2.90 1.87; O 142: 2.31 1.79 1.93; O 115: 0.91 -0.06 3.64; Zn 36: 3.51 1.34 0.49; In 26: -3.68 -0.88 0.99; Zn 44: -2.38 2.75 1.53; Zn 48: 1.14 -1.93 3.26; In 18: -2.06 -2.47 -2.30", "about_this_form": ["In r²SCAN this form's highest filled level lies 0.3 to 0.7 eV under the conduction edge. "], "nuclei": [{"nucleus": "¹⁷O of atom 115", "is": "the most changed O within 4 Å", "neighbours_(and_how_many_O_each_metal_has)": "Zn at 1.92 Å (4 O), In at 2.18 Å (6 O), In at 2.23 Å (5 O), In at 2.38 Å (3 O)", "from_the_defect_Å": 3.76, "in_the_perfect_film": "Zn at 1.93 Å (4 O), In at 2.18 Å (5 O), In at 2.21 Å (6 O), In at 2.30 Å (5 O)", "moved_from_there_Å": 0.07, "in_the_perfect_film_in_r²SCAN": {"C_Q_MHz": -2.39, "η": 0.57}, "C_Q_MHz": {"r²SCAN": -1.46, "LAK": -1.36, "HSE06": -1.54}, "η": {"r²SCAN": 0.1, "LAK": 0.21, "HSE06": 0.08}}, {"nucleus": "¹¹⁵In of atom 10", "is": "a metal with a share of the trapped electrons", "neighbours": "O at 2.22, 2.33 and 2.38 Å; nearest metal Zn at 3.20 Å", "from_the_defect_Å": 1.74, "in_the_perfect_film": "O at 2.02, 2.15, 2.18, 2.24 and 2.30 Å; nearest metal Zn at 3.10 Å", "moved_from_there_Å": 0.35, "s_electrons_gained_in_r²SCAN": 0.26, "in_the_perfect_film_in_r²SCAN": {"C_Q_MHz": -180, "η": 0.63}, "C_Q_MHz": {"r²SCAN": -247, "LAK": -257, "HSE06": -259}, "η": {"r²SCAN": 0.63, "LAK": 0.58, "HSE06": 0.62}}], "other_atoms_within_4_Å": {"columns": "the atom (and its neighbours), its distance from the defect in Å, C_Q in MHz in the perfect film in r²SCAN, the same here in r²SCAN, LAK and HSE06, and η here in r²SCAN", "rows": ["Zn 61 (4 O) 2.00 38.3 -23.1 -23.4 -24.2 0.41", "In 20 (5 O, was 6 O) 2.20 -69 257 253 272 0.07", "O 91 (In2Zn2) 2.68 2.80 3.89 3.68 4.07 0.37", "O 90 (In2Zn) 2.86 -5.81 5.82 5.35 6.11 0.49", "O 148 (In3Zn) 2.91 2.38 1.65 1.63 1.66 0.66", "O 74 (In2Zn) 3.01 -3.46 -4.54 -4.27 -4.74 0.90", "O 122 (In3Zn) 3.06 2.07 1.89 1.75 2.03 0.17", "In 30 (5 O) 3.13 -293 -248 -245 -263 0.52", "O 81 (InZn2) 3.21 3.89 4.38 3.94 4.66 0.31", "O 139 (InZn2) 3.22 4.29 4.30 3.93 4.54 0.54", "O 143 (In2Zn) 3.25 1.55 2.65 2.42 2.96 0.26", "O 106 (In3Zn, was In2Zn2) 3.47 -1.41 -1.92 -1.80 -2.11 0.28", "O 142 (In2Zn2) 3.50 1.22 1.63 1.54 1.69 0.92", "Zn 36 (4 O) 3.79 18.5 19.8 20.1 20.2 0.40", "In 26 (5 O, was 4 O) 3.92 -305 -226 -223 -241 0.42", "Zn 44 (4 O) 3.94 29.6 27.9 28.5 28.2 0.43", "Zn 48 (4 O) 3.96 10.0 -13.8 -14.0 -14.2 0.80", "In 18 (6 O) 3.96 23 41 40 42 0.55"]}, "run_times": ["r²SCAN ground state, with core levels and field gradients, in VASP, 2 runs (161 to 162 atoms): 483 to 546 s each on 16 vCPUs (Intel Xeon).", "LAK ground state, with core levels and field gradients, in VASP (161 atoms): 633 s on 16 vCPUs (Intel Xeon).", "HSE06 ground state, with core levels and field gradients, in VASP (161 atoms): 2,942 s on 16 vCPUs (AMD EPYC)."]}